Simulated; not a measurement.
{"formula": "LuCuGa2", "space_group": "Cmcm", "property": "relaxed structure and formation energy", "method": {"name": "r²SCAN", "program": "dft", "known_error": "On alloys and other crystals with few anions or none in our tests, it missed measured formation enthalpies by 0.05 eV per atom and volumes by 1.5% on average. Its competing phases and elements may have used any of our builds. Put on one zero, their energies agreed within 0.13 meV per atom in nine of ten, but about one magnetic run in fifty ended in another state."}, "notes": ["A learned potential took the relaxation's first steps, and DFT finished it. No distortion of lower symmetry was looked for, except any that an order of spins or orbitals brings, so the crystal may be unstable against one.", "The hull is built from a list of measured and predicted phases of these elements, in the same method. Most of those were relaxed by a learned potential and then loosely by DFT, which in a few left the potential's cell as it was.", "In our tests the cohesive energies of 22 transition metals missed by 0.4 eV per atom on average, and a compound carries its elements' errors in proportion.", "The states at the Fermi level are averaged over about 0.1 eV.", "The formation energy is relative to hcp Lu (ferromagnetic in r²SCAN, unlike the real metal; the moments lower that metal by about 25 meV per Lu atom), fcc Cu and α-Ga.", "Our list of phases has no other structure of this formula, so none was compared."], "values": {"formation_energy_eV_per_atom": -0.52, "energy_above_hull_meV_per_atom": 5, "cohesive_energy_eV_per_atom": 4.0, "band_gap_eV": 0.0, "states_at_fermi_level_per_eV_per_atom": 0.35, "unenhanced_sommerfeld_coefficient_mJ_per_K2_per_mol_of_atoms": 0.82, "density_g_per_cm3": 9.35, "volume_Å3_per_atom": 16.78, "magnetic_order": "none", "dimensions_of_bonding": 3, "is_polar": false, "nearest_neighbours_Å": {"Cu–Ga": 2.56, "Lu–Cu": 2.86}, "neighbours": {"Lu": "3 Cu (1 at 2.86 and 2 at 2.96 Å), 10 Ga (4 at 2.90, 2 at 3.12 and 4 at 3.23 Å) and 2 Lu at 3.64 Å [2 more Cu at 3.45 Å]", "Cu": "6 Ga (2 at 2.56 and 4 at 2.57 Å) and 3 Lu (1 at 2.86 and 2 at 2.96 Å)", "Ga": "3 Cu (1 at 2.56 and 2 at 2.57 Å), 2 Ga at 2.56 and 2.63 Å and 5 Lu (2 at 2.90, 1 at 3.12 and 2 at 3.23 Å)"}, "shortest_distances_of_other_pairs_Å": {"Cu–Cu": 3.96}, "lowest_mixture_of_other_formulas": [{"formula": "Lu3Cu4Ga7", "space_group": "C2/m", "share_of_atoms": 0.7, "formation_energy_eV_per_atom": -0.48, "structure_is_by_analogy": true}, {"formula": "Lu2CuGa3", "space_group": "P6_3/mmc", "share_of_atoms": 0.3, "formation_energy_eV_per_atom": -0.627, "structure_is_by_analogy": true}], "energy_above_that_mixture_meV_per_atom": 5}, "structure": {"cell": {"a": 4.192, "b": 9.896, "c": 6.47}, "sites": [["Lu", "4c", 0, 0.0842, 0.25], ["Cu", "4c", 0, 0.7953, 0.25], ["Ga", "8f", 0, 0.3717, 0.0518]], "relaxed_in": "r²SCAN", "before_relaxation": {"source": "a calculated one from the Open Quantum Materials Database", "space_group": "Cmcm", "cell": {"a": 4.246, "b": 9.961, "c": 6.513}, "sites": [["Lu", "4c", 0, 0.0848, 0.25], ["Cu", "4c", 0, 0.7961, 0.25], ["Ga", "8f", 0, 0.3719, 0.0507]]}}, "notes_on_the_results": {"notes": ["The relaxed crystal is itself among the listed phases, one from OQMD.", "No lower state came from starting with parallel or opposed spins."]}, "run_times": {"relaxation_and_ground_state": ["The learned potential PET-MAD, first guess at the structure, which DFT may not use (8 atoms): 14 s on 4 vCPUs (Intel Xeon).", "r²SCAN single point, 8 runs (8 atoms): from 14 s (240 k-points, light settings) to 37 s (240 k-points, spin-polarised, light settings) on 4 vCPUs (Intel Xeon), summing to 3.2 min.", "r²SCAN single point, 4 runs (16 atoms, spin-polarised, light settings): from 17 s (120 k-points) to 25 s (144 k-points) on 16 vCPUs (Intel Xeon), summing to 83 s.", "r²SCAN relaxation, 2 runs (8 atoms, 5 steps): 9 s (300 k-points) and 18 s (648 k-points) on 16 vCPUs (Intel Xeon).", "r²SCAN single point with band energies (8 atoms, 320 k-points, bands at 261 k-points): 9 s on 16 vCPUs (Intel Xeon).", "Together these used 46 vCPU-minutes."]}}